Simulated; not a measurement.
{"formula": "Gd2Mo3O12", "space_group": "P-42_1m", "property": "pair of antisites", "of": {"defect": "Gd and Mo on each other's sites", "charge": 0}, "method": {"name": "r²SCAN supercell, relaxed in a fixed cell", "program": "dft", "known_error": "It wasn't checked against measurement; in seven tests a larger cell changed it by up to 0.34 eV, and may change it by more where the two atoms aren't neighbours or leave their sites."}, "notes": ["Only the neutral defect was calculated, though in a crystal with a gap a charged one may cost less.", "An element's sites are numbered in the order in which the structure lists them.", "The remaining notes are on the crystal's structure and ground state.", "A real form can lie above another if it is made at high pressure or temperature. DFT can also misrank two forms, as r²SCAN puts rutile above anatase, and hcp Co above bcc.", "In a wide-gap oxide of Ti, V, Nb, Ta, Mo or W, the gap in r²SCAN is typically 0 to 15% below the measured edge of absorption, by our tests.", "r²SCAN can choose the wrong magnetic order, or give one to a crystal that really has none."], "caution": "The crystal's structure or ground state is in some doubt; see the notes after the results.", "values": {"energy_to_exchange_two_nearby_atoms_eV": null}, "structure": {"cell": {"a": 7.436, "c": 10.67}, "sites": [["Gd", "4e", 0.1874, 0.6874, 0.2616], ["Mo", "2a", 0, 0, 0], ["Mo", "4e", 0.2075, 0.7075, 0.6445], ["O", "4e", 0.1952, 0.6952, 0.4807], ["O", "4e", 0.3725, 0.8725, 0.6899], ["O", "8f", 0.0021, 0.2255, 0.7038], ["O", "8f", 0.0404, 0.8113, 0.0958]], "relaxed_in": "r²SCAN", "starting_structure": "a calculated one from the Materials Project"}, "ground_state": {"method": "r²SCAN", "program": "dft", "energy_above_hull_meV_per_atom": 10, "magnetic_order": "antiferromagnetic", "kind_of_order_is_decided_in_this_method": false}, "notes_on_the_results": {"notes": ["Its energy isn't settled. Of the 18 atoms over 5.0 Å away, it moves 5 by more than the 0.5 Å that is allowed. The largest such move is O's 1.20 Å, so the supercell may be too small for it, or the crystal unstable. In a supercell of 68 atoms that repeats every 10.5 Å, the calculation gave 5.88 eV for the exchange of Gd–Mo2 (4.07 Å). The swap is set against the supercell relaxed without it, which lies 0.04 eV under the undistorted crystal. A lone swap's energy in this crystal may be very different, so nothing here counts as a value. A learned potential (PET-OMat) gave DFT its first guess.", "The remaining notes are on the crystal's structure and ground state.", "The crystal lies 10 meV per atom above another structure of this formula, a measured one (COD 4002087) in space group C2/c.", "The magnetic order is undecided, since the lowest states are too close to rank with confidence."]}, "run_times": {"this_property": ["The learned potential PET-OMat, relaxations of a supercell with an antisite pair (68 atoms, 4 defect positions): 2.9 min on 16 vCPUs (AMD EPYC).", "r²SCAN relaxation in a fixed cell, 7 runs (68 atoms, 4 k-points, spin-polarised): from 6.2 min (13 steps) to 27 min (38 steps) on 16 vCPUs, summing to 88 min.", "r²SCAN single point, 20 runs (spin-polarised): from 56 s (68 atoms, 4 k-points) to 8.6 min (68 atoms, 3×3×3 k-mesh) on 16 vCPUs, summing to 37 min.", "r²SCAN single point (34 atoms, 8 k-points, spin-polarised): 46 s on 4 vCPUs (AMD EPYC).", "r²SCAN single point (68 atoms, 3×3×3 k-mesh, spin-polarised): 48 min on 32 vCPUs (AMD EPYC).", "r²SCAN single point, with its SCF unconverged (68 atoms, 3×3×3 k-mesh, spin-polarised): 33 min on 16 vCPUs (AMD EPYC).", "Together these used 68 vCPU-hours.", "Its runs, timed or not, include those on the perfect crystal."]}}